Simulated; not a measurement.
{"material": "Sm on AlN(0001)", "family": "contacts to nitride semiconductors", "design": {"semiconductor": "AlN", "face": "(0001)", "contact": "Sm"}, "name": "Sm on AlN(0001)", "semiconductor": "AlN", "semiconductor_face": "(0001)", "contact": "Sm", "contact_structure": "double hcp", "contact_space_group": "P6_3/mmc", "spin": "none, so any magnetic order is left out", "terminating_element": null, "segregated_element": null, "method": "Periodic cells of alternating semiconductor and contact, each with two interfaces and its own orientation of the contact, which takes the strain. The learned potential PET-MAD chose each cell's endings and arrangement. Our DFT code then relaxed all but the semiconductor's middle in r²SCAN (PAW, 480 eV). A barrier joins r²SCAN's Fermi level to the bulk's HSE06 band edges through the electrostatic potential in that middle, with spin–orbit coupling in the valence edge. It is the named face's, and the interface energy is the mean of that face's and the opposite one's. The interface energy is against the bulk semiconductor and the strained contact, whose strain energy is the learned potential's, at the chemical potentials given, which are in the middle of any range that is left free, and against the pure element for any added atoms. That with no reservoir has each cell at the potentials that favour it least, of those that the two crystals allow. A relaxation has settled once its forces are under 0.12 eV/Å and the next step promises under 0.03 eV, or once they are under 0.35 eV/Å and two steps have gained under 0.03 eV.", "check_against_measurements": {"summary": "This method failed its comparison with measurements on such contacts. Against published electron barriers of 13 contacts on GaN and AlN, it was 1.16 eV off (root mean square), though studies of n-type and p-type layers differ by more than that among themselves. Within one study, the difference between two contacts was 1.00 eV off, which is worse than the 0.42 eV of predicting none. AlGaN₂, BN, most compounds and interface energies are unchecked. That comparison came before the search was made to favour stoichiometric faces, and a rerun of most of its cases was still worse than predicting none. The calculated gaps of GaN and AlN are 3.15 and 5.61 eV, against a measured 3.43 (Liu et al., MRS Proceedings) and 6.02 (Physical Review B 82, 075208, 2010). So these values are this method's, and aren't known to be a real contact's.", "properties": {}}, "known_limit": "Where our DFT code holds a lanthanide's 4f shell in the core, it uses pslibrary's PAW files with an added f projector. That projector was set by agreement with VASP, so a repeat in VASP isn't wholly independent.", "notes": ["with one cell, the barrier is that of the arrangement found, and another search could give a different one", "on this polar face the barrier is rough, as the potential's slope in the semiconductor's middle is followed in a straight line to the face", "the 4f electrons of Sm are held in the core, as for a trivalent atom", "every interface is clean and at 0 K; the search lets the outer 3 to 4 Å of each crystal mix, which for a reactive metal can take up most or all of the contact, as that may be only 11 Å thick", "the search is short and can miss the lowest arrangement, and the barriers have no image lowering or band bending", "the k-mesh is shifted to leave out the zone's centre, so states at a band's very edge aren't sampled; a negative barrier means that the Fermi level lies in the band, and its size is rough", "VASP supplied the band edges' small steps from the k-mesh to the true extrema, and the spin–orbit shift", "the learned potential was given Y in place of Sm", "in choosing the cells, any more or less N than a stoichiometric face has was priced at whichever end of the semiconductor's range of chemical potentials favours it least", "the search could add or remove outer atoms, so the element that meets the contact needn't be the one that usually ends this face"], "caution": "Some of these results are doubtful; see the notes after them.", "electron_barrier_eV": 1.19, "hole_barrier_eV": 4.42, "hse06_band_gap_eV": 5.61, "interface_energy_J_per_m2": 0.27, "interface_energy_with_no_reservoir_J_per_m2": 1.44, "values_are": "means over the cells", "cells_without_a_result": 0, "barrier_standard_error_eV": 0.27, "barrier_standard_error_is": "from the 0.27 eV by which such a contact's cells usually scatter", "chemical_potentials_against_the_elements_eV": {"Al": -1.63, "N": -1.63, "Sm": 0.0}, "cells": [{"contact_face": "(0001)", "contact_strains_percent": [-1.8, -1.8], "area_angstrom2": 33.4, "formula": "Al36N39Sm24", "electron_barrier_eV": 1.19, "hole_barrier_eV": 4.42, "interface_energy_J_per_m2": 0.27, "rough_electron_barrier_at_the_opposite_face_eV": 2.61, "k_mesh": [6, 6, 1], "largest_force_eV_per_angstrom": 0.132, "relaxation_settled": true, "thickest_mixed_layer_angstrom": 0.0, "contact_atoms": 24, "contact_atoms_over_3.6_angstrom_from_the_semiconductors": 18, "structure_from_the_learned_potential": {"lattice_angstrom": [[6.212, 0.0, 0.0], [-3.106, 5.38, 0.0], [0.504, -0.859, 46.314]], "species": ["Sm", "Sm", "Sm", "Sm", "Sm", "Sm", "N", "N", "N", "N", "Al", "Al", "Al", "Al", "N", "N", "N", "N", "Al", "Al", "Al", "Al", "N", "N", "N", "N", "Al", "Al", "Al", "Al", "N", "N", "N", "N", "Al", "Al", "Al", "Al", "N", "N", "N", "N", "Al", "Al", "Al", "Al", "N", "N", "N", "N", "Al", "Al", "Al", "Al", "N", "N", "N", "N", "Al", "Al", "Al", "Al", "N", "N", "N", "N", "Al", "Al", "Al", "Al", "N", "N", "N", "Al", "N", "Al", "Al", "Al", "N", "N", "N", "Sm", "Sm", "Sm", "Sm", "Sm", "Sm", "Sm", "Sm", "Sm", "Sm", "Sm", "Sm", "Sm", "Sm", "Sm", "Sm", "Sm", "Sm"], "cartesian_positions_angstrom": [[1.08, 3.532, -15.263], [-2.109, 5.335, -15.262], [4.15, 1.815, -15.258], [0.002, 5.35, -12.515], [0.007, 1.764, -12.406], [3.108, 3.561, -12.148], [6.208, -0.004, -10.381], [1.555, 2.684, -10.38], [-1.555, 2.692, -10.377], [-0.0, 5.376, -10.278], [1.536, 4.487, -9.668], [-1.54, 4.493, -9.667], [3.108, 1.771, -9.665], [-0.002, 1.792, -9.622], [1.557, 4.479, -7.792], [-1.558, 4.48, -7.791], [3.106, 1.797, -7.79], [-0.0, 1.792, -7.77], [3.105, -0.002, -7.173], [4.652, 2.693, -7.158], [3.105, 5.371, -7.158], [1.559, 2.692, -7.158], [-0.001, -0.002, -5.282], [-1.554, 2.689, -5.282], [3.105, -0.001, -5.289], [1.553, 2.689, -5.282], [1.551, 4.483, -4.669], [3.106, 1.791, -4.669], [-1.553, 4.483, -4.669], [-0.001, 1.793, -4.669], [1.553, 4.483, -2.781], [3.106, 1.793, -2.781], [-1.553, 4.483, -2.781], [0.0, 1.793, -2.781], [0.0, 0.0, -2.193], [-1.553, 2.69, -2.193], [3.106, 0.0, -2.193], [1.553, 2.69, -2.193], [0.0, 0.0, -0.294], [-1.553, 2.69, -0.294], [3.106, 0.0, -0.294], [1.553, 2.69, -0.294], [1.553, 4.483, 0.294], [3.106, 1.793, 0.294], [-1.553, 4.483, 0.294], [0.0, 1.793, 0.294], [1.553, 4.483, 2.193], [3.106, 1.793, 2.193], [-1.553, 4.483, 2.193], [0.0, 1.793, 2.193], [0.0, 0.0, 2.781], [-1.553, 2.69, 2.781], [3.106, 0.0, 2.781], [1.553, 2.69, 2.781], [0.005, -0.011, 4.709], [-1.545, 2.699, 4.709], [3.094, 0.002, 4.709], [1.553, 2.69, 4.67], [1.544, 4.47, 5.242], [3.099, 1.808, 5.243], [-1.553, 4.483, 5.286], [0.016, 1.792, 5.242], [1.521, 4.464, 7.14], [3.105, 1.833, 7.141], [0.036, 1.775, 7.14], [-1.552, 4.484, 7.334], [3.163, 0.076, 7.708], [4.697, 2.604, 7.708], [6.12, 0.012, 7.709], [1.553, 2.692, 7.802], [-1.429, 2.647, 9.624], [3.083, 0.128, 9.625], [3.009, 5.296, 9.626], [-1.551, 4.483, 9.505], [1.554, 2.69, 9.721], [0.09, 1.656, 10.356], [3.182, 1.941, 10.356], [1.39, 4.476, 10.356], [3.527, 2.529, 12.164], [0.425, 1.064, 12.167], [0.709, 4.483, 12.167], [-1.553, 4.486, 12.656], [1.554, 2.692, 13.163], [4.659, 0.9, 13.178], [0.522, 0.892, 16.401], [0.502, 4.49, 16.404], [3.628, 2.706, 16.407], [2.584, 0.901, 19.29], [-0.521, 2.695, 19.29], [2.585, 4.488, 19.29], [3.62, 2.693, 22.263], [0.515, 4.487, 22.261], [0.514, 0.901, 22.262], [1.542, 2.696, 25.219], [-1.558, 4.488, 25.219], [4.649, 0.897, 25.219], [3.617, 2.7, 28.126], [0.51, 4.493, 28.158], [0.51, 0.906, 28.131]]}, "structure_relaxed_in_r2scan": {"lattice_angstrom": [[6.212, 0.0, 0.0], [-3.106, 5.38, 0.0], [0.532, -0.847, 46.72]], "species": ["Sm", "Sm", "Sm", "Sm", "Sm", "Sm", "N", "N", "N", "N", "Al", "Al", "Al", "Al", "N", "N", "N", "N", "Al", "Al", "Al", "Al", "N", "N", "N", "N", "Al", "Al", "Al", "Al", "N", "N", "N", "N", "Al", "Al", "Al", "Al", "N", "N", "N", "N", "Al", "Al", "Al", "Al", "N", "N", "N", "N", "Al", "Al", "Al", "Al", "N", "N", "N", "N", "Al", "Al", "Al", "Al", "N", "N", "N", "N", "Al", "Al", "Al", "Al", "N", "N", "N", "Al", "N", "Al", "Al", "Al", "N", "N", "N", "Sm", "Sm", "Sm", "Sm", "Sm", "Sm", "Sm", "Sm", "Sm", "Sm", "Sm", "Sm", "Sm", "Sm", "Sm", "Sm", "Sm", "Sm"], "cartesian_positions_angstrom": [[1.094, 3.505, -15.373], [-2.157, 5.346, -15.372], [4.169, 1.857, -15.385], [0.0, 5.374, -12.563], [0.001, 1.784, -12.424], [3.106, 3.578, -12.262], [6.212, 0.007, -10.305], [1.548, 2.686, -10.304], [-1.547, 2.687, -10.303], [0.0, 5.379, -10.229], [1.545, 4.488, -9.67], [-1.545, 4.488, -9.67], [3.106, 1.782, -9.669], [0.0, 1.794, -9.599], [1.556, 4.482, -7.753], [-1.556, 4.481, -7.753], [3.106, 1.797, -7.753], [0.0, 1.794, -7.724], [3.106, 0.0, -7.184], [4.652, 2.694, -7.168], [3.106, 5.372, -7.168], [1.56, 2.694, -7.168], [0.0, -0.0, -5.263], [-1.553, 2.69, -5.263], [3.106, -0.0, -5.27], [1.553, 2.69, -5.263], [1.552, 4.484, -4.686], [3.106, 1.792, -4.686], [-1.552, 4.484, -4.686], [0.0, 1.793, -4.687], [1.553, 4.483, -2.781], [3.106, 1.793, -2.781], [-1.553, 4.483, -2.781], [0.0, 1.793, -2.781], [0.0, 0.0, -2.193], [-1.553, 2.69, -2.193], [3.106, 0.0, -2.193], [1.553, 2.69, -2.193], [0.0, 0.0, -0.294], [-1.553, 2.69, -0.294], [3.106, 0.0, -0.294], [1.553, 2.69, -0.294], [1.553, 4.483, 0.294], [3.106, 1.793, 0.294], [-1.553, 4.483, 0.294], [0.0, 1.793, 0.294], [1.553, 4.483, 2.193], [3.106, 1.793, 2.193], [-1.553, 4.483, 2.193], [0.0, 1.793, 2.193], [0.0, 0.0, 2.781], [-1.553, 2.69, 2.781], [3.106, 0.0, 2.781], [1.553, 2.69, 2.781], [0.003, -0.011, 4.693], [-1.546, 2.698, 4.694], [3.095, 0.002, 4.693], [1.553, 2.69, 4.667], [1.543, 4.473, 5.258], [3.102, 1.806, 5.258], [-1.553, 4.483, 5.299], [0.013, 1.789, 5.258], [1.521, 4.467, 7.146], [3.108, 1.828, 7.144], [0.029, 1.773, 7.145], [-1.553, 4.482, 7.268], [3.142, 0.064, 7.739], [4.695, 2.626, 7.739], [6.138, -0.001, 7.738], [1.553, 2.689, 7.824], [-1.435, 2.647, 9.631], [3.083, 0.122, 9.63], [3.01, 5.297, 9.63], [-1.553, 4.482, 9.688], [1.552, 2.689, 9.721], [0.09, 1.66, 10.39], [3.175, 1.936, 10.39], [1.393, 4.47, 10.391], [3.523, 2.513, 12.168], [0.415, 1.069, 12.169], [0.718, 4.483, 12.169], [-1.554, 4.482, 12.87], [1.552, 2.689, 13.296], [4.658, 0.896, 13.319], [0.552, 0.903, 16.621], [0.507, 4.519, 16.623], [3.655, 2.75, 16.615], [2.604, 0.929, 19.517], [-0.506, 2.709, 19.51], [2.597, 4.504, 19.512], [3.645, 2.726, 22.493], [0.534, 4.517, 22.486], [0.534, 0.928, 22.487], [1.56, 2.745, 25.414], [-1.513, 4.528, 25.419], [4.672, 0.916, 25.423], [3.637, 2.727, 28.31], [0.532, 4.515, 28.464], [0.538, 0.932, 28.324]]}}], "notes_on_the_results": {"notes": ["in cell 1 the two interfaces together hold much more N than the semiconductor's formula gives, as the search could add and remove atoms; a real contact with less N to draw on could have another barrier", "the search could add or remove atoms at the chemical potentials given, as if from a reservoir, and the interface energy includes what that gained; had the two crystals been their only source, with pure elements left over, the same cells would give 1.44 J/m², or less if those elements reacted in turn"]}, "run_times": ["structure search with the learned potential PET-MAD (99 atoms): 475 s on 16 vCPUs (AMD EPYC).", "r²SCAN relaxation in our DFT code (99 atoms): 470 s on 16 vCPUs (AMD EPYC).", "r²SCAN single point in our DFT code (99 atoms): 576 s on 16 vCPUs (AMD EPYC)."]}